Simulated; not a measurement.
{"formula": "GdBiCu2O2S2", "space_group": "P4mm", "property": "refractive index and optical absorption", "method": {"name": "r²SCAN by independent particles, moved to HSE06's gap, without excitons, local fields, phonons or spin–orbit coupling", "program": "dft", "known_error": "We have no test on magnets, and in our tests on 54 other crystals with direct gaps over 1.2 eV, it missed the refractive index measured below the gap by 3% on average."}, "notes": ["In a magnet one shift for all transitions is crude, and those within an ion's own shell, which colour many such crystals, are missing. If p, d or f levels of Bi form a band edge, spin–orbit coupling mixes them, which can shrink the spread between polarisations. r²SCAN misplaces the f levels of Gd, so the transitions from or to them are unreliable.", "The onsets share the error of HSE06's gap. In our tests on 56 compounds of Tl, Pb or Bi, HSE06 without spin–orbit coupling missed the measured gap by 0.5 eV on average, and was usually too wide.", "The remaining notes are on the crystal's structure and ground state.", "r²SCAN binds monovalent Cu in oxides too weakly against divalent Cu and the metal, by about 0.1 eV for each Cu atom in our test against measurement. So it makes Cu₂O unstable against CuO and Cu, though the real one is stable.", "With spin–orbit coupling a gap in r²SCAN is usually too narrow, so it needn't be nearer the real one than the gap without.", "r²SCAN can choose the wrong magnetic order, or give one to a crystal that really has none."], "caution": "Some of these results are doubtful; see the notes after them.", "structure": {"cell": {"a": 3.844, "c": 8.521}, "sites": [["Gd", "1a", 0, 0, 0], ["Bi", "1b", 0.5, 0.5, 0.2894], ["Cu", "2c", 0.5, 0, 0.6583], ["O", "2c", 0.5, 0, 0.1475], ["S", "1a", 0, 0, 0.4978], ["S", "1b", 0.5, 0.5, 0.8322]], "relaxed_in": "r²SCAN", "starting_structure": "a calculated one from the Open Quantum Materials Database"}, "values": {"refractive_index_at_long_wavelengths": 2.8, "electronic_permittivity": 7.82, "refractive_index_at_589_nm": 3.08, "refractive_index_at_589_nm_by_polarisation": {"across c": 3.1, "along c": 3.05}, "birefringence_at_long_wavelengths": 0.076, "birefringence_at_589_nm": 0.05, "abbe_number": null, "onset_of_direct_absorption_at_1_per_μm_eV": 1.77, "onset_above_band_gap_eV": 0.04, "onset_of_direct_absorption_at_10_per_μm_eV": 2.84, "direct_absorption_at_589_nm_per_μm": 2.7, "efficiency_of_an_ideal_solar_cell_0.5_μm_thick_by_direct_absorption_percent": 25.7}, "ground_state": {"method": "r²SCAN", "program": "dft", "energy_above_hull_meV_per_atom": 4, "magnetic_order": "antiferromagnetic"}, "notes_on_the_results": {"notes": ["Every transition is moved up by 0.67 eV, which makes the least direct gap 1.74 eV, as in HSE06. That is also its band gap.", "The transition across r²SCAN's least direct gap is allowed: its Kane energy 2|p|²/m is 1.14 eV, as a mean over polarisations (1.7 across c and 0.00 along c). That is summed over the 2 transitions within about 0.03 eV of the lowest.", "Some polarisation reaches 1 per μm at 1.75 eV, and at 2.27 eV all of them do, a spread of 0.52 eV. By axis, it is first reached at 1.75 eV across c and 2.27 eV along c.", "Up to 9 eV, the mean ε₂, smoothed by 0.1 eV, has peaks of 7.0 at 3.7 eV, 9.1 at 4.9 eV and 12 at 7.1 eV.", "Light of 589 nm lies above the direct gap, so the index there is the real part of a complex one, which we haven't tested and which can change fast with the wavelength. The mean index rises by 0.2157 from 656 to 486 nm, for an Abbe number of 9.7, which doesn't count, since the crystal absorbs at or near those wavelengths.", "Sunlight (AM1.5G) offers 21.5 mA/cm² above the band gap of 1.74 eV, of which a film 500 nm thick on a mirror, with no reflection at its front, absorbs 19.4. With only the radiative loss of a perfect absorber with that gap, a film's efficiency would be 25.7%.", "Spin–orbit coupling, which is left out, narrows the band gap by an estimated 0.26 eV, and may move the onsets by as much. The absorption at 589 nm could then be much stronger.", "The remaining notes are on the crystal's structure and ground state.", "At its size, the gap in r²SCAN is typically 20 to 40% too narrow, by our tests, and can be under half the real one."]}, "run_times": {"this_property": ["HSE06 single point with band energies (16 atoms, 32 k-points, bands at 2 k-points, spin-polarised): 54 s on 16 vCPUs (AMD EPYC).", "r²SCAN single point with independent-particle optics (16 atoms, 150 k-points, 75-point k-mesh for the optics, 172 bands, k·p interpolation between the k-points, spin-polarised): 3.8 min on 4 vCPUs (AMD EPYC).", "r²SCAN single point with independent-particle optics (16 atoms, 150 k-points, 1 k-point for the optics, 46 empty bands, spin-polarised): 1.8 min on 4 vCPUs (AMD EPYC).", "Together these used 37 vCPU-minutes."]}}